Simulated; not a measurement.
{"formula": "YIrGa2", "space_group": "Cmcm", "property": "electric field gradients and quadrupole couplings", "method": {"name": "r²SCAN", "program": "dft", "known_error": "These runs use's own PAW data, which differ from the ground state's."}, "notes": ["The gradients are for atoms at rest. Vzz is the tensor's principal value of largest size. A coupling is the size of eQVzz/h, for the isotope's tabulated quadrupole moment Q (Stone, IAEA, INDC(NDS)-0833, 2021).", "Spin–orbit coupling is left out, which can move the gradients at and beside Ir. In our tests it moved some heavy elements' by next to nothing, and Bi's in Bi₂Se₃ by over half."], "caution": "Some of these results are doubtful; see the notes after them.", "structure": {"cell": {"a": 4.276, "b": 10.164, "c": 6.726}, "sites": [["Y", "4c", 0, 0.0799, 0.25], ["Ir", "4c", 0, 0.7946, 0.25], ["Ga", "8f", 0, 0.3613, 0.0546]], "relaxed_in": "r²SCAN", "starting_structure": "a calculated one from the Alexandria database"}, "values": {"sites": {"Y": {"Vzz_1e21_V_per_m2": -8.07, "asymmetry": 0.74}, "Ir": {"Vzz_1e21_V_per_m2": 11.6, "asymmetry": 0.68, "Vzz_axis": "along c", "isotope": "191Ir", "quadrupole_coupling_size_MHz": 228, "highest_NQR_line_MHz": 123}, "Ga": {"Vzz_1e21_V_per_m2": 6.22, "asymmetry": 0.09, "isotope": "69Ga", "quadrupole_coupling_size_MHz": 25.7, "highest_NQR_line_MHz": 12.9}}}, "ground_state": {"method": "r²SCAN", "program": "dft", "energy_above_hull_meV_per_atom": 18, "magnetic_order": "none"}, "notes_on_the_results": {"notes": ["By Löwdin's projections in the DFT code, Ir's d orbitals hold 8.11 electrons, and dxy + dx²−y² − (dxz + dyz)/2 − dz² is +0.04, with z along the axis of Vzz. These counts move charge from anions to cations, so they compare only between sites with like neighbours, and to about 0.03 electron. A positive imbalance makes Vzz more positive, but uneven p orbitals, which aren't counted, often outweigh it.", "The gradient at Ir is less sure than the known error says.", "At Y and Ga, a coarser mesh of k-points may change the gradient by up to a quarter, or by 0.04 × 10²¹ V/m² where it is small.", "The remaining notes are on the crystal's structure and ground state.", "The crystal's relaxation began in space group P2_1/m with 8 atoms in the primitive cell, and ended within 0.03 Å of the higher symmetry of space group Cmcm."]}, "run_times": {"this_property": ["r²SCAN single point with electric field gradients (8 atoms, 2,688 k-points): 47 s on 4 vCPUs (Intel Xeon).", "r²SCAN single point with electric field gradients on a coarser k-mesh as a check (8 atoms, 1,344 k-points): 65 s on 4 vCPUs (Intel Xeon).", "r²SCAN single point (8 atoms, 600 k-points): 29 s on 4 vCPUs (AMD EPYC).", "Together these used 9.4 vCPU-minutes."]}}